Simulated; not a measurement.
{"formula": "LiAl3", "space_group": "Pm-3m", "property": "Bader charges", "method": {"name": "r²SCAN, with Bader's analysis of the density", "program": "our DFT code", "known_error": "In our tests on over 100 crystals, our DFT code's and VASP's mean charges of an element differed by 0.01 e in the median, and by about 0.3 e at most, in perchlorates, where our DFT code's match a calculation with all the electrons."}, "notes": ["A Bader charge is not an oxidation state: in a salt it's usually smaller, and in an alloy it also counts how the atoms share the space.", "Our own script averages the atoms' charges, and gives any maximum of the density on a bond between two like atoms of a non-metal or metalloid to those atoms.", "Electrons between the atoms, as in an electride, count as an atom's unless the density has a maximum there."], "values": {"mean_charges_e": {"Li": 0.85, "Al": -0.28}, "mean_basin_volumes_Å3": {"Li": 3.3, "Al": 20.2}}, "structure": {"cell": {"a": 4}, "sites": [["Li", "1a", 0, 0, 0], ["Al", "3c", 0, 0.5, 0.5]], "relaxed_in": "r²SCAN", "starting_structure": "a calculated one from the Materials Project"}, "ground_state": {"method": "r²SCAN", "program": "our DFT code", "energy_above_hull_meV_per_atom": 12, "magnetic_order": "none"}, "run_times": {"this_property": ["Our DFT code, r²SCAN single point with Bader charges (4 atoms, 3,456 k-points): 5 s on 4 vCPUs (AMD EPYC)."]}}